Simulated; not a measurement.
{"material": "amorphous SiO₂/largely crystalline HfO₂ with an oxide layer of 50% Ca and 50% Na", "family": "dipole layers between amorphous silica and largely crystalline hafnia", "design": {"dopant": "Na", "codopant": "Ca", "share": 50}, "added_cations_1e14_per_cm2": {"Ca": 3.63, "Na": 3.63}, "method": "Learned potentials made this structure. NEP89 quenched the two films, and PET-MAD relaxed them, and then, with every mass set to 25 u, melted the middle of the stack at 5000 K, held it at 3200 K for 4.5 ps, cooled it to 1400 K in 9 ps and then to 100 K, and relaxed it. r²SCAN at 500 eV (PAW, Γ point, dipole correction) then relaxed it for up to 12 steps, towards 0.12 eV/Å. Atoms tagged 0 stayed where the potentials put them, and those tagged 2 moved as one body. The undoped stacks' and crystalline oxides' values were calculated beforehand in the DFT code, with the same PAW files. A threshold shift is the vacuum step of a blank, which is the same stack with a layer of HfO₂, less this stack's.", "check_against_measurements": "This method missed its check: for six elements, differences between mean shifts were 0.32 V off, where 0.25 was allowed and predicting no change gives 0.44. That supports a large change's direction, and not its size. The other quantities are unchecked. No measured shift was compared for Ca. No measured shift was compared for Na.", "limits": "There is no silicon channel, gate metal or fixed charge, and the layer was put at the interface by hand. The potentials have no explicit long-range electrostatics. PET-MAD's energies favour large dipoles more than r²SCAN's do, so it probably exaggerates differences between layers. The slab's free faces can set its gap. The melt's height is fixed by an assumed volume for each oxide, which the added thickness mostly repeats.", "note": "This is one small glass. Its step scatters from glass to glass by 0.6 to 1.2 V, depending on the layer, so only the mean of many is a prediction. A state's shares are as the DFT code divides it among the atoms, and another division would give other shares.", "zero_of_the_shifts": "The blank only adds HfO₂ to HfO₂, which should shift nothing, yet its vacuum step lies 0.26 ± 0.05 V from that of the stack with no layer, for an unknown cause. So the zero of these shifts is unsure by about that much, and those from the blank were mostly more negative than the measured ones.", "threshold_shift_of_all_cells_V": {"mean": -1.185, "standard_error": 0.087, "cells": 128, "mean_from_the_stack_with_no_layer": -0.92}, "r2SCAN": {"vacuum_step_hafnia_less_silica_eV": -0.643, "slab_gap_eV": 3.824, "highest_filled_state_shares": {"Si": 0.05, "O": 0.94, "Hf": 0.0, "Na": 0.01, "Ca": 0.0}, "lowest_empty_state_shares": {"Si": 0.0, "O": 0.42, "Hf": 0.58, "Na": 0.0, "Ca": 0.0}, "threshold_shift_V": -1.269, "largest_force_left_eV_per_angstrom": 0.091, "dopants": {"Ca": {"effective_coordination_number": 5.2, "oxygen_bond_angstrom": 2.359, "share_of_its_oxygens_on_Si": 0.61, "share_of_its_oxygens_on_Hf": 0.56}, "Na": {"effective_coordination_number": 3.62, "oxygen_bond_angstrom": 2.336, "share_of_its_oxygens_on_Si": 0.86, "share_of_its_oxygens_on_Hf": 0.43}}, "Si_O_Si_bridges": 40, "oxygens_on_one_Si": 16, "O_O_bonds": 0}, "structure_from_the_learned_potentials": {"cell_angstrom": [10.5, 10.5, 28.0], "elements": "Si Si O O O O Si Si O Si Si Si O O Si O O O O O Si Si Si O Si Si O O Si Si O Si O O O O O Si Si O O O O O O O O O O O Si O Si O O O Si O O O Si O O O O O O O O Si Si O O O O O O O O Hf Hf O Hf Hf O O Hf O O Hf Hf O O O Hf O O O O O O O Hf O O Hf Hf Hf Hf O O Hf Hf O O O Hf Hf O O O O O O Hf O O Hf Hf O O O O Hf O O Hf O O O Hf O Hf O Na Ca O Ca O O Na Na Na O Ca O Ca O", "tags": "01010001011101111101010101100000111011110001101110110101101000011001101012222211222222211221121212121111111222211221222111212212121221111122111111111111111111", "positions_angstrom": [[0.085, 1.847, 6.118], [1.083, 8.193, 9.151], [5.733, 1.923, 8.78], [2.077, 1.436, 10.369], [9.48, 2.924, 5.486], [9.494, 8.159, 6.057], [8.336, 3.964, 6.113], [8.82, 8.634, 12.092], [6.788, 7.422, 5.828], [2.665, 2.902, 10.874], [6.935, 1.662, 9.852], [2.241, 10.446, 10.994], [6.843, 3.628, 5.539], [5.7, 8.747, 11.999], [4.318, 8.4, 11.111], [3.352, 2.78, 12.305], [7.937, 9.852, 12.643], [5.398, 3.246, 14.831], [8.656, 5.58, 6.009], [5.882, 0.825, 13.09], [0.212, 9.227, 6.408], [10.432, 3.793, 11.394], [4.4, 2.756, 8.385], [9.792, 5.201, 12.011], [8.275, 7.118, 6.489], [8.825, 7.26, 9.555], [8.669, 8.579, 10.481], [4.267, 8.167, 5.046], [3.259, 9.254, 5.796], [3.869, 7.798, 8.164], [1.657, 8.867, 5.685], [5.261, 3.991, 5.8], [10.367, 0.356, 14.38], [8.031, 6.077, 10.356], [4.598, 5.678, 15.457], [4.216, 2.88, 5.174], [3.358, 7.438, 11.869], [0.722, 9.783, 13.525], [6.41, 10.229, 12.069], [3.703, 3.394, 9.687], [1.594, 2.156, 5.568], [10.28, 0.24, 5.921], [2.362, 7.375, 8.592], [4.729, 7.925, 9.545], [1.344, 9.255, 10.341], [8.092, 7.309, 8.11], [8.352, 1.505, 9.044], [6.616, 0.242, 10.556], [6.928, 2.914, 10.814], [3.715, 9.208, 7.367], [8.237, 5.737, 11.976], [1.494, 4.028, 10.974], [5.203, 6.975, 5.725], [7.162, 4.873, 12.701], [8.313, 3.641, 7.694], [8.268, 7.231, 12.738], [0.177, 6.728, 16.649], [0.012, 2.103, 7.719], [10.436, 7.063, 9.449], [4.516, 6.73, 7.165], [3.172, 1.799, 5.845], [5.078, 5.465, 5.1], [3.427, 1.845, 7.456], [10.33, 2.751, 12.6], [9.756, 3.538, 9.913], [3.462, 0.288, 5.289], [4.916, 3.97, 7.412], [1.086, 6.214, 15.415], [10.342, 8.77, 12.599], [9.313, 2.744, 8.587], [5.809, 4.557, 15.612], [0.502, 9.185, 8.027], [6.826, 0.721, 17.538], [4.341, 4.273, 21.141], [1.865, 2.517, 22.899], [4.674, 6.022, 22.953], [9.924, 2.515, 22.953], [1.865, 6.02, 22.9], [1.952, 1.106, 15.965], [2.84, 5.54, 16.365], [3.231, 9.519, 21.426], [7.114, 9.521, 22.897], [5.819, 7.768, 22.527], [0.567, 4.265, 22.528], [4.341, 0.77, 21.142], [1.813, 7.77, 20.94], [0.566, 7.766, 22.527], [0.871, 5.849, 17.928], [6.58, 7.551, 17.368], [0.57, 0.766, 22.529], [8.482, 9.518, 21.426], [6.283, 4.133, 17.2], [5.949, 5.889, 19.071], [9.594, 0.767, 21.141], [10.244, 4.273, 18.948], [7.064, 7.766, 20.94], [6.33, 2.528, 19.047], [1.865, 9.518, 22.899], [0.628, 8.222, 17.126], [7.115, 6.021, 22.9], [7.152, 5.484, 15.433], [3.444, 9.24, 19.337], [2.684, 2.437, 17.336], [9.102, 4.161, 17.312], [3.409, 7.496, 17.305], [1.996, 8.011, 18.712], [5.123, 4.068, 19.071], [3.23, 6.022, 21.426], [5.816, 0.768, 22.528], [4.673, 9.519, 22.953], [7.111, 2.518, 22.898], [0.675, 10.193, 16.241], [7.577, 9.372, 17.611], [9.924, 6.016, 22.951], [1.814, 4.269, 20.943], [1.441, 8.976, 14.704], [8.48, 2.516, 21.427], [8.481, 6.017, 21.426], [4.671, 2.522, 22.954], [8.93, 9.734, 19.227], [3.708, 2.409, 19.37], [3.641, 4.297, 17.73], [9.591, 4.264, 21.142], [9.087, 2.509, 19.337], [3.231, 2.521, 21.426], [7.063, 0.768, 20.942], [4.31, 1.198, 17.196], [5.816, 4.27, 22.529], [8.033, 2.349, 17.346], [7.061, 4.27, 20.943], [8.804, 5.775, 19.278], [1.814, 0.771, 20.941], [9.592, 7.768, 21.139], [4.936, 7.629, 18.798], [7.321, 9.458, 15.659], [9.085, 6.844, 16.57], [5.213, 0.858, 18.915], [3.262, 6.393, 19.428], [4.342, 7.771, 21.139], [9.924, 9.516, 22.953], [10.37, 0.769, 19.104], [0.987, 2.621, 18.486], [7.622, 5.794, 17.594], [5.934, 9.411, 18.915], [1.673, 6.897, 13.145], [1.724, 2.288, 13.931], [9.579, 0.794, 17.204], [5.603, 3.128, 12.595], [3.762, 9.959, 10.885], [2.239, 3.708, 15.763], [8.654, 1.404, 13.481], [6.6, 4.676, 9.314], [8.807, 4.203, 14.5], [7.89, 2.299, 15.464], [6.727, 7.577, 14.691], [1.28, 10.153, 18.314], [5.93, 1.005, 15.357], [1.75, 0.099, 12.556]]}, "structure_after_r2SCAN": {"cell_angstrom": [10.5, 10.5, 28.0], "elements": "Si Si O O O O Si Si O Si Si Si O O Si O O O O O Si Si Si O Si Si O O Si Si O Si O O O O O Si Si O O O O O O O O O O O Si O Si O O O Si O O O Si O O O O O O O O Si Si O O O O O O O O Hf Hf O Hf Hf O O Hf O O Hf Hf O O O Hf O O O O O O O Hf O O Hf Hf Hf Hf O O Hf Hf O O O Hf Hf O O O O O O Hf O O Hf Hf O O O O Hf O O Hf O O O Hf O Hf O Na Ca O Ca O O Na Na Na O Ca O Ca O", "tags": "01010001011101111101010101100000111011110001101110110101101000011001101012222211222222211221121212121111111222211221222111212212121221111122111111111111111111", "positions_angstrom": [[0.085, 1.847, 6.118], [1.085, 8.19, 9.144], [5.733, 1.923, 8.78], [2.116, 1.427, 10.371], [9.48, 2.924, 5.486], [9.494, 8.159, 6.057], [8.336, 3.964, 6.113], [8.874, 8.598, 12.075], [6.788, 7.422, 5.828], [2.691, 2.895, 10.882], [6.948, 1.649, 9.836], [2.319, 10.419, 10.945], [6.843, 3.628, 5.539], [5.773, 8.696, 11.915], [4.386, 8.38, 11.053], [3.392, 2.764, 12.305], [7.995, 9.828, 12.607], [5.839, 2.983, 14.824], [8.656, 5.58, 6.009], [5.904, 0.734, 13.06], [0.212, 9.227, 6.408], [10.466, 3.719, 11.405], [4.4, 2.756, 8.385], [9.714, 5.04, 12.085], [8.275, 7.118, 6.489], [8.838, 7.233, 9.545], [8.685, 8.551, 10.466], [4.267, 8.167, 5.046], [3.259, 9.254, 5.796], [3.869, 7.798, 8.164], [1.657, 8.867, 5.685], [5.261, 3.991, 5.8], [10.674, 0.228, 14.428], [8.08, 6.031, 10.346], [5.141, 5.427, 15.444], [4.216, 2.88, 5.174], [3.414, 7.424, 11.798], [0.891, 9.647, 13.47], [6.463, 10.175, 12.024], [3.718, 3.399, 9.692], [1.594, 2.156, 5.568], [10.28, 0.24, 5.921], [2.362, 7.375, 8.592], [4.784, 7.892, 9.5], [1.381, 9.255, 10.316], [8.092, 7.309, 8.11], [8.356, 1.497, 9.021], [6.658, 0.219, 10.522], [6.962, 2.888, 10.821], [3.715, 9.208, 7.367], [8.208, 5.699, 11.973], [1.515, 4.024, 10.977], [5.203, 6.975, 5.725], [6.993, 4.983, 12.646], [8.313, 3.641, 7.694], [8.358, 7.187, 12.72], [0.694, 6.45, 16.601], [0.012, 2.103, 7.719], [10.451, 7.045, 9.435], [4.516, 6.73, 7.165], [3.172, 1.799, 5.845], [5.078, 5.465, 5.1], [3.427, 1.845, 7.456], [10.47, 2.652, 12.598], [9.783, 3.491, 9.928], [3.462, 0.288, 5.289], [4.916, 3.97, 7.412], [1.591, 5.931, 15.358], [10.402, 8.762, 12.539], [9.313, 2.744, 8.587], [6.337, 4.274, 15.577], [0.502, 9.185, 8.027], [7.296, 0.444, 17.472], [4.859, 3.97, 21.069], [2.382, 2.215, 22.827], [5.191, 5.72, 22.881], [10.441, 2.213, 22.882], [2.383, 5.718, 22.828], [2.39, 0.827, 15.896], [3.345, 5.238, 16.313], [3.748, 9.217, 21.354], [7.631, 9.219, 22.826], [6.336, 7.466, 22.456], [1.085, 3.962, 22.457], [4.859, 0.468, 21.07], [2.331, 7.468, 20.868], [1.084, 7.464, 22.455], [1.386, 5.553, 17.862], [7.075, 7.242, 17.298], [1.087, 0.463, 22.457], [8.999, 9.216, 21.354], [6.8, 3.847, 17.159], [6.48, 5.586, 19.02], [10.111, 0.465, 21.069], [10.748, 3.966, 18.887], [7.582, 7.464, 20.868], [6.792, 2.227, 19.016], [2.382, 9.215, 22.827], [1.178, 7.938, 17.055], [7.633, 5.719, 22.828], [7.688, 5.179, 15.376], [3.963, 8.968, 19.268], [3.17, 2.134, 17.274], [9.61, 3.866, 17.253], [3.934, 7.219, 17.241], [2.532, 7.742, 18.64], [5.615, 3.778, 19.008], [3.748, 5.72, 21.354], [6.334, 0.466, 22.456], [5.19, 9.216, 22.881], [7.629, 2.215, 22.826], [1.111, 9.927, 16.191], [8.043, 9.092, 17.514], [10.442, 5.714, 22.879], [2.331, 3.967, 20.871], [1.636, 8.726, 14.547], [8.998, 2.213, 21.355], [8.999, 5.714, 21.354], [5.188, 2.22, 22.882], [9.425, 9.43, 19.148], [4.182, 2.106, 19.294], [4.149, 3.989, 17.648], [10.109, 3.962, 21.07], [9.579, 2.214, 19.272], [3.749, 2.219, 21.354], [7.581, 0.466, 20.87], [4.769, 0.871, 17.128], [6.334, 3.968, 22.458], [8.509, 2.06, 17.281], [7.579, 3.968, 20.871], [9.335, 5.482, 19.217], [2.331, 0.469, 20.869], [10.11, 7.465, 21.067], [5.47, 7.323, 18.744], [7.672, 9.163, 15.586], [9.605, 6.588, 16.549], [5.688, 0.548, 18.847], [3.792, 6.089, 19.348], [4.86, 7.468, 21.067], [10.441, 9.214, 22.881], [10.851, 0.474, 19.048], [1.471, 2.318, 18.409], [8.156, 5.501, 17.548], [6.447, 9.113, 18.844], [1.913, 6.786, 13.199], [1.907, 2.084, 13.96], [10.036, 0.496, 17.149], [5.644, 3.057, 12.61], [3.836, 9.936, 10.79], [2.704, 3.428, 15.715], [8.947, 1.216, 13.435], [6.473, 4.702, 9.442], [9.3, 3.958, 14.394], [8.323, 2.059, 15.409], [6.932, 7.23, 14.752], [1.769, 9.887, 18.241], [6.335, 0.738, 15.3], [1.899, 0.012, 12.525]]}, "run_times": ["melt and quench of 2 cells with the learned potential PET-MAD, 64 runs (158 atoms): 2,185 to 5,118 s each on 4 vCPUs (AMD EPYC, Intel Xeon).", "r²SCAN relaxation, 128 runs (158 atoms): 114 to 1,376 s each on 16 vCPUs (AMD EPYC, Intel Xeon).", "HSE06 single point, 4 runs (158 atoms): 381 to 628 s each on 16 vCPUs (AMD EPYC)."]}